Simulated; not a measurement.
{"formula": "Pu3SeI7", "space_group": "P3m1", "property": "electric field gradients and quadrupole couplings", "method": {"name": "r²SCAN+rVV10", "program": "dft", "known_error": "In our tests on 74 crystals, none a known magnet or with a U, 83 quadrupole couplings lay typically 10% from the measured ones, but small ones can be far off, and in four salts with nearly degenerate d orbitals Fe's Mössbauer splittings were mostly 1.6 to 3 times too large."}, "notes": ["The gradients are for atoms at rest. Vzz is the tensor's principal value of largest size. A coupling is the size of eQVzz/h, for the isotope's tabulated quadrupole moment Q (Stone, IAEA, INDC(NDS)-0833, 2021). A site's number counts its element's sites in the structure's order.", "Spin–orbit coupling is left out, which can move the gradients at and beside Pu and I. In our tests it moved some heavy elements' by next to nothing, and Bi's in Bi₂Se₃ by over half.", "The gradients are those of the magnetic state, whose order, uneven filling of the orbitals or slight distortion can give a site a gradient or an asymmetry that the structure's symmetry forbids. Where it makes a site's atoms differ, the largest is given. An NQR line leaves out the hyperfine field of that order, which would split it.", "The remaining notes are on the crystal's structure and ground state.", "A partly filled 5f shell has several states in r²SCAN, and a calculation can end in one that is up to 0.1 eV per atom above the lowest, with another gap and another ranking of the magnetic orders.", "r²SCAN puts the filled 5f levels of plutonium too high and the empty ones too low, so the real gap may be much wider than r²SCAN's, as it was by 1.5 to 2 eV in our tests of three dioxides.", "With spin–orbit coupling a gap in r²SCAN+rVV10 is usually too narrow, so it needn't be nearer the real one than the gap without.", "r²SCAN+rVV10 can choose the wrong magnetic order, or give one to a crystal that really has none."], "caution": "The crystal's structure or ground state is in some doubt; see the notes after the results.", "values": {"sites": {"Pu": {"Vzz_1e21_V_per_m2": null}, "Se": {"Vzz_1e21_V_per_m2": 3.04, "asymmetry": 0.0}, "I1": {"Vzz_1e21_V_per_m2": -0.4, "asymmetry": 0.0, "Vzz_axis": "along c", "isotope": "127I", "quadrupole_coupling_size_MHz": 6.66, "highest_NQR_line_MHz": 2.0}, "I2": {"Vzz_1e21_V_per_m2": -15.9, "asymmetry": 0.3, "Vzz_axis": "at 90° to its shortest bond (to Pu)", "isotope": "127I", "quadrupole_coupling_size_MHz": 265, "highest_NQR_line_MHz": 78.1}, "I3": {"Vzz_1e21_V_per_m2": -16.7, "asymmetry": 0.01, "Vzz_axis": "at 90° to its shortest bond (to Pu)", "isotope": "127I", "quadrupole_coupling_size_MHz": 278, "highest_NQR_line_MHz": 83.3}}}, "structure": {"cell": {"a": 8.822, "c": 6.857}, "sites": [["Pu", "3d", 0.1599, 0.8401, 0], ["Se", "1a", 0, 0, 0.2073], ["I", "1b", "1/3", "2/3", 0.7323], ["I", "3d", 0.5, 0.5, 0.2472], ["I", "3d", 0.8346, 0.1654, 0.7313]], "relaxed_in": "r²SCAN+rVV10", "starting_structure": "a calculated one from the Alexandria database"}, "ground_state": {"method": "r²SCAN+rVV10", "program": "dft", "energy_above_hull_meV_per_atom": 45, "magnetic_order": "ferromagnetic", "kind_of_order_is_decided_in_this_method": false}, "notes_on_the_results": {"notes": ["In 10²¹ V/m², Vzz comes out as +8.69 (asymmetry 0.30) at Pu. That isn't given as a value, since the f shell may be partly filled, and this calculation can't be relied on for which of its orbitals are filled.", "By Löwdin's projections, I1's p orbital along the axis of Vzz holds 1.72 electrons, and the two across it 1.71 each on average; I2's p orbital along the axis of Vzz holds 1.81 electrons, and the two across it 1.69 each on average; I3's p orbital along the axis of Vzz holds 1.80 electrons, and the two across it 1.69 each on average. These counts move charge from anions to cations, so they compare only between sites with like neighbours, and to about 0.03 electron. In our tests an imbalance of under 0.2 electron followed the gradient poorly.", "The remaining notes are on the crystal's structure and ground state.", "The ground state's moments on plutonium are the spins alone, without the orbital moments that spin–orbit coupling brings. The real moments on plutonium, and their order, may be quite different, or they may vanish.", "The magnetic order is undecided, since the lowest states are too close to rank with confidence."]}, "run_times": {"this_property": ["r²SCAN+rVV10 single point with electric field gradients (11 atoms, 150 k-points, spin-polarised): 1.9 min on 16 vCPUs (Intel Xeon).", "r²SCAN+rVV10 single point (11 atoms, 150 k-points, spin-polarised): 3.4 min on 16 vCPUs (Intel Xeon).", "Together these used 85 vCPU-minutes."]}}